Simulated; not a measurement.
{"formula": "ZrIr6Ga5", "space_group": "Cmmm", "property": "plasma frequency and Fermi velocity", "method": {"name": "r²SCAN", "program": "The DFT code and BoltzTraP2 26.3.1", "known_error": "In our tests on 28 metals, its plasma frequencies missed the measured ones by 13% in the median and were mostly too high, most of all in the magnets Fe and FeSn, at 1.7 and 2.6 times the measured."}, "notes": ["BoltzTraP2 interpolated the bands from 551 irreducible k-points. The sums over the Fermi surface are at 300 K, without spin–orbit coupling. The plasma frequency is Drude's, unscreened. All electrons are taken to have one mean free path λ, which isn't calculated. Correlations that make electrons heavier are left out."], "values": {"plasma_frequency_eV": 4.79, "rms_fermi_velocity_1e5_m_per_s": 7.41, "resistivity_times_mean_free_path_1e-16_ohm_m2": 16.3, "lowest_plasma_frequency_eV": 3.9, "highest_plasma_frequency_eV": 5.94, "resistivity_times_mean_free_path_along_best_axis_1e-16_ohm_m2": 10.3, "resistivity_times_mean_free_path_along_worst_axis_1e-16_ohm_m2": 25.7}, "structure": {"cell": {"a": 4.15, "b": 12.463, "c": 6.743}, "sites": [["Zr", "2a", 0, 0, 0], ["Ir", "4l", 0, 0.5, 0.2689], ["Ir", "8n", 0, 0.1703, 0.2578], ["Ga", "2d", 0, 0, 0.5], ["Ga", "4i", 0, 0.3325, 0], ["Ga", "4j", 0, 0.3347, 0.5]], "relaxed_in": "r²SCAN", "starting_structure": "a calculated one from the Alexandria database"}, "ground_state": {"method": "r²SCAN", "program": "dft", "energy_above_hull_meV_per_atom": 50, "magnetic_order": "none"}, "notes_on_the_results": {"notes": ["The plasma frequency is 5.94 eV along c, 4.29 along a and 3.90 along b, with a root mean square of 4.79. On their own k-mesh, these sums have 0.23 states per eV and atom at the Fermi level.", "The resistivity times λ is 10.3 × 10⁻¹⁶ Ω m² along c, 20.5 along a and 25.7 along b, with a harmonic mean of 16.3."]}, "run_times": {"this_property": ["r²SCAN single point with band energies, 5 runs (12 atoms, 240 k-points): from 9 s (bands at 88 k-points) to 21 s (bands at 551 k-points) on 16 vCPUs, summing to 79 s.", "BoltzTraP2, band interpolation and Boltzmann transport, 3 runs (12 atoms, 5 bands): from 7 s (88 irreducible k-points) to 8 s (551 irreducible k-points) on 4 vCPUs (Intel Xeon), summing to 22 s.", "Together these used 23 vCPU-minutes."]}}